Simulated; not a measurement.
{"formula": "Na2MnHfS4", "space_group": "P2/m", "property": "relaxed structure and formation energy", "method": {"name": "r²SCAN", "program": "dft", "known_error": "On compounds other than oxides and halides in our tests, it missed measured formation enthalpies by 0.06 eV per atom and volumes by 1.6% on average. Its competing phases and elements may have used any of our builds. Put on one zero, their energies agreed within 0.13 meV per atom in nine of ten, but about one magnetic run in fifty ended in another state."}, "notes": ["A learned potential took the relaxation's first steps, and DFT finished it. No distortion of lower symmetry was looked for, except any that an order of spins or orbitals brings, so the crystal may be unstable against one.", "The values with spin–orbit coupling rest on a further run, with no atom moved and the spins started along c. All the others leave it out.", "The hull is built from a list of measured and predicted phases of these elements, in the same method. Most of those were relaxed by a learned potential and then loosely by DFT, which in a few left the potential's cell as it was.", "In our tests the cohesive energies of 22 transition metals missed by 0.4 eV per atom on average, and a compound carries its elements' errors in proportion.", "A label such as Na1 counts that element's sites, in the structure's order.", "Our list of phases has no other structure of this formula, so none was compared.", "Its gap is called direct or indirect in the zone of the magnetic cell, which is twice as large as the crystal's primitive cell and folds its bands.", "r²SCAN can choose the wrong magnetic order, or give one to a crystal that really has none."], "caution": "Some of these results are doubtful; see the notes after them.", "structure": {"cell": {"a": 6.501, "b": 3.737, "c": 6.904, "beta": 108.4}, "sites": [["Na", "1a", 0, 0, 0], ["Na", "1e", 0.5, 0.5, 0], ["Mn", "1f", 0, 0.5, 0.5], ["Hf", "1g", 0.5, 0, 0.5], ["S", "2m", 0.2439, 0, 0.7122], ["S", "2n", 0.2688, 0.5, 0.2798]], "relaxed_in": "r²SCAN", "before_relaxation": {"source": "a calculated one from the Alexandria database", "space_group": "P2/m", "cell": {"a": 6.517, "b": 3.733, "c": 6.966, "beta": 108.4}, "sites": [["Na", "1a", 0, 0, 0], ["Na", "1e", 0.5, 0.5, 0], ["Mn", "1f", 0, 0.5, 0.5], ["Hf", "1g", 0.5, 0, 0.5], ["S", "2m", 0.2407, 0, 0.7086], ["S", "2n", 0.2693, 0.5, 0.2807]]}}, "values": {"formation_energy_eV_per_atom": -1.544, "energy_above_hull_meV_per_atom": 26, "cohesive_energy_eV_per_atom": 4.49, "band_gap_eV": 0.72, "gap_is_direct": false, "least_direct_gap_eV": 0.74, "density_g_per_cm3": 4.25, "volume_Å3_per_atom": 19.89, "magnetic_order": "antiferromagnetic", "kind_of_order_is_decided_in_this_method": true, "net_moment_μB_per_formula_unit": 0.0, "formation_energy_with_spin_orbit_eV_per_atom": -1.543, "band_gap_with_spin_orbit_eV": 0.72, "dimensions_of_bonding": 3, "is_polar": false, "nearest_neighbours_Å": {"Hf–S": 2.54, "Mn–S": 2.59, "Na–S": 2.8}, "neighbours": {"Na1": "6 S (4 at 2.85 and 2 at 2.91 Å) [NaS₆ octahedron, angles 82 to 98°]", "Na2": "6 S (2 at 2.80 and 4 at 2.85 Å) [NaS₆ octahedron, angles 81 to 99°]", "Mn": "6 S (4 at 2.59 and 2 at 2.65 Å) [MnS₆ octahedron, angles 86 to 94°]", "Hf": "6 S (2 at 2.54 and 4 at 2.57 Å) [HfS₆ octahedron, angles 87 to 93°]", "S1": "1 Hf at 2.54 Å, 2 Mn at 2.59 Å and 3 Na (2 at 2.85 and 1 at 2.91 Å)", "S2": "2 Hf at 2.57 Å, 1 Mn at 2.65 Å and 3 Na (1 at 2.80 and 2 at 2.85 Å)"}, "shortest_distances_of_other_pairs_Å": {"Na–Na": 3.74, "Mn–Mn": 3.74, "Hf–Hf": 3.74, "Mn–Hf": 3.75, "Na–Mn": 3.92, "Na–Hf": 3.92}, "lowest_mixture_of_other_formulas": [{"formula": "Na2HfS3", "space_group": "C2/m", "share_of_atoms": 0.75, "formation_energy_eV_per_atom": -1.72, "structure_is_by_analogy": true}, {"formula": "MnS", "space_group": "F-43m", "share_of_atoms": 0.25, "formation_energy_eV_per_atom": -1.12, "structure_is_from": "the Materials Project"}], "energy_above_that_mixture_meV_per_atom": 26}, "notes_on_the_results": {"notes": ["Through its 6 S, Na1 shares edges with 6 Na, 4 Mn and 2 Hf, and corners with 6 Hf. Through its 6 S, Na2 shares edges with 6 Na, 2 Mn and 4 Hf, and corners with 6 Mn. Through its 6 S, Mn shares edges with 6 Na, 2 Mn and 4 Hf, and corners with 6 Na. Through its 6 S, Hf shares edges with 6 Na, 4 Mn and 2 Hf, and corners with 6 Na.", "The formation energy is relative to bcc Na, antiferromagnetic δ-Mn (lower in r²SCAN than its usual form), hcp Hf and orthorhombic S₈.", "The MnS in the mixture lies 45 meV per atom below its usual form, which is in space group Fm-3m (COD 9008675).", "Without a U, the gap in r²SCAN of a compound with moments on an open d shell can be several times too narrow."]}, "run_times": {"relaxation_and_ground_state": ["The learned potential PET-OMat, first guess at the structure, which DFT may not use (8 atoms): 8 s on 4 vCPUs (AMD EPYC).", "r²SCAN single point, 12 runs (spin-polarised): from 14 s (8 atoms, 80 k-points, light settings) to 31 s (16 atoms, 48 k-points, light settings) on 4 vCPUs (Intel Xeon), summing to 4.5 min.", "r²SCAN single point, 5 runs (spin-polarised): from 10 s (8 atoms, 252 k-points) to 24 s (8 atoms, 256 k-points) on 16 vCPUs, summing to 79 s.", "r²SCAN relaxation (8 atoms, 120 k-points, spin-polarised, 6 steps): 21 s on 16 vCPUs (AMD EPYC).", "r²SCAN single point with band energies, 4 runs (16 atoms, spin-polarised): from 11 s (40 k-points, bands at 16 k-points) to 90 s (126 k-points, bands at 138 k-points) on 16 vCPUs (Intel Xeon), summing to 2.2 min.", "r²SCAN+SOC single point with band energies (16 atoms, 40 k-points, bands at 16 k-points): 37 s on 16 vCPUs (Intel Xeon).", "Together these used 90 vCPU-minutes."]}}